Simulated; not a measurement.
{"formula": "Cu3TiS4", "space_group": "P-43m", "property": "band gap", "method": {"name": "HSE06, without phonons or spin–orbit coupling", "program": "dft", "known_error": "In our tests HSE06 closed several narrow gaps, of up to 0.3 eV, and an optical one of 0.75 eV. A zero can also be false where the real crystal has a lower symmetry."}, "notes": ["The calculation keeps the crystal's symmetry, so it could miss a gap that needs orbitals or charges to order, or atoms to pair."], "caution": "Some of these results are doubtful; see the notes after them.", "structure": {"cell": {"a": 5.444}, "sites": [["Cu", "3c", 0, 0.5, 0.5], ["Ti", "1b", 0.5, 0.5, 0.5], ["S", "4e", 0.2596, 0.2596, 0.2596]], "relaxed_in": "r²SCAN", "starting_structure": "a calculated one, made by putting other elements into a structure from the Materials Project or the Crystallography Open Database and relaxing it with the learned potential PET-OMat"}, "values": {"band_gap_eV": 0.0}, "ground_state": {"method": "r²SCAN", "program": "dft", "energy_above_hull_meV_per_atom": 20, "band_gap_eV": 0.0, "magnetic_order": "ferromagnetic"}, "notes_on_the_results": {"notes": ["HSE06 loses the moments that r²SCAN has, so its result is for a state without any.", "The remaining notes are on the crystal's structure and ground state.", "DFT often gives a metal weak moments that the real one lacks, so this one's may not be real."]}, "run_times": {"this_property": ["HSE06 single point with band energies (8 atoms, 5×5×5 k-mesh, bands at 7 k-points, spin-polarised): 56 s on 16 vCPUs (AMD EPYC).", "PBEsol+U single point (8 atoms, 3×3×3 k-mesh, spin-polarised): 3 s on 4 vCPUs (Intel Xeon 6975P-C).", "HSE06 single point (8 atoms, 5×5×5 k-mesh, spin-polarised): 26 s on 16 vCPUs (AMD EPYC).", "Together these used 22 vCPU-minutes."]}}